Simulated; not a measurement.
{"formula": "Cr3P2", "space_group": "Pnma", "property": "magnetic ground state among collinear orders", "method": {"name": "r²SCAN", "program": "dft", "known_error": "On metals of V to Ni other than oxides and halides in our tests, it told rightly whether a magnet has a net moment or is an antiferromagnet in 82 of 96, made strong magnets' net moments 14% too large on average, and gave moments to 13 of 22 that have no magnetic order. Its competing phases and elements may have used any of our builds. Put on one zero, their energies agreed within 0.13 meV per atom in nine of ten, but about one magnetic run in fifty ended in another state."}, "notes": ["The moments are spins alone, and a site's is that within a sphere whose radius is about 0.4 of its atom's shortest bond.", "A label such as Cr1 counts that element's sites, in the structure's order.", "r²SCAN puts the magnetic metals Cr, Fe and Co too low in energy beside many of their compounds, so one that has been made can seem unstable, most of all where that element is among its competing phases.", "Plain r²SCAN's moments in the antiferromagnetic metals that we tested were about right where the measured ones are large, but 1 to 2 μB too high where those are about 2 μB or less. Plain r²SCAN also gives moments, small or large, to many metals that have no magnetic order.", "r²SCAN's large moments on Cr made several metals' volumes over 5% too large in our tests."], "caution": "Some of these results are doubtful; see the notes after them.", "structure": {"cell": {"a": 9.107, "b": 3.341, "c": 9.076}, "sites": [["Cr", "4c", 0.0462, 0.25, 0.1337], ["Cr", "4c", 0.2231, 0.25, 0.7819], ["Cr", "4c", 0.3661, 0.25, 0.0605], ["P", "4c", 0.3159, 0.25, 0.4917], ["P", "4c", 0.4787, 0.25, 0.8239]], "relaxed_in": "r²SCAN", "starting_structure": "a calculated one from the Alexandria database"}, "values": {"magnetic_order": "antiferromagnetic", "kind_of_order_is_decided_in_this_method": true, "net_moment_μB_per_formula_unit": 0.0, "site_moments_μB": {"Cr1": [2.46, -2.46], "Cr2": [2.91, -2.91], "Cr3": [2.52, -2.52], "P1": [0.08, -0.08]}, "list_of_orders": [{"order": "the ground state's order (spins opposed in all of the Cr2–Cr3 pairs at 2.74 Å, none at 2.84 Å, none of the Cr1–Cr3 pairs at 2.99 Å and all of the Cr1–Cr1 pairs at 3.06 Å)", "energy_meV_per_magnetic_atom": -233}, {"order": "spins opposed in all of the Cr2–Cr3 pairs at 2.74 Å, all at 2.84 Å, all of the Cr1–Cr3 pairs at 2.99 Å and all of the Cr1–Cr1 pairs at 3.06 Å", "energy_meV_per_magnetic_atom": -209}, {"order": "spins opposed in all of the Cr2–Cr3 pairs at 2.74 Å, all at 2.84 Å, none of the Cr1–Cr3 pairs at 2.99 Å and all of the Cr1–Cr1 pairs at 3.06 Å", "energy_meV_per_magnetic_atom": -189}, {"order": "parallel spins", "energy_meV_per_magnetic_atom": 0}]}, "ground_state": {"method": "r²SCAN", "program": "dft", "energy_above_hull_meV_per_atom": 23}, "notes_on_the_results": {"notes": ["By their coarse meshes of k-points, the list's energies can be several meV off.", "Spins are opposed in all of the Cr2–Cr3 pairs at 2.74 Å and in none at 2.84 Å. The spins form alternating (010) layers, 1.7 Å apart.", "This is the lowest state found from 80 collinear starts. The list's distances and energies, per Cr, are from rougher runs with fewer k-points, on one structure close to the final one. With the two compared states relaxed and with the full k-points, this state lies 69 meV per Cr below the state that parallel spins led to. Some spins of a parallel start turned over by themselves, so there is no relaxed parallel state to compare with. The list leaves out further states, from −163 up."]}}